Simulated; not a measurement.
{"formula": "Sr2Sb2O2Se3", "space_group": "C2/m", "property": "Bader charges", "method": {"name": "r²SCAN, with Bader's analysis of the density", "program": "our DFT code", "known_error": "In our tests on over 100 crystals, our DFT code's and VASP's mean charges of an element differed by 0.01 e in the median, and by about 0.3 e at most, in perchlorates, where our DFT code's match a calculation with all the electrons."}, "notes": ["Sites are numbered by element in the order of the structure's list, and are given only where an element's atoms differ by 0.05 e or more.", "A Bader charge is not an oxidation state: in a salt it's usually smaller, and in an alloy it also counts how the atoms share the space.", "Our own script averages the atoms' charges, and gives any maximum of the density on a bond between two like atoms of a non-metal or metalloid to those atoms.", "The values leave out spin–orbit coupling.", "The remaining notes are on the crystal's structure and ground state.", "A measured crystal that otherwise matches it is reported with a distortion to a lower symmetry, which the calculated one lacks."], "caution": "The crystal's structure or ground state is in some doubt; see the notes after the results.", "values": {"mean_charges_e": {"Sr": 1.58, "Sb": 1.33, "O": -1.37, "Se": -1.03}, "charges_of_unlike_sites_e": {"Se1": -0.97, "Se2": -1.06}, "mean_basin_volumes_Å3": {"Sr": 18.4, "Sb": 22.9, "O": 15.3, "Se": 34.1}}, "structure": {"cell": {"a": 13.393, "b": 4.036, "c": 9.559, "beta": 123.41}, "sites": [["Sr", "4i", 0.1022, 0, 0.3938], ["Sb", "4i", 0.3082, 0, 0.8553], ["O", "4i", 0.3137, 0, 0.6547], ["Se", "2a", 0, 0, 0], ["Se", "4i", 0.3686, 0, 0.2966]], "relaxed_in": "r²SCAN", "starting_structure": "a measured one from the Crystallography Open Database"}, "ground_state": {"method": "r²SCAN", "program": "our DFT code", "energy_above_hull_meV_per_atom": 0, "magnetic_order": "none"}, "notes_on_the_results": {"notes": ["The remaining notes are on the crystal's structure and ground state.", "The crystal's relaxation began in space group P2_1/c with 18 atoms in the primitive cell, and ended within 0.03 Å of the higher symmetry of space group C2/m.", "Without spin–orbit coupling, a narrow gap in r²SCAN of a compound of Sb, Te, Hg or Tl can be too wide as well as too narrow."]}, "run_times": {"this_property": ["Our DFT code, r²SCAN single point with Bader charges (9 atoms, 200 k-points): 15 s on 4 vCPUs (AMD EPYC)."]}}